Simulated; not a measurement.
{"formula": "SrRh2P4", "space_group": "I4/mmm", "property": "relaxed structure and formation energy", "method": {"name": "r²SCAN", "program": "dft", "known_error": "On compounds other than oxides and halides in our tests, it missed measured formation enthalpies by 0.06 eV per atom and volumes by 1.6% on average. Its competing phases and elements may have used any of our builds. Put on one zero, their energies agreed within 0.13 meV per atom in nine of ten, but about one magnetic run in fifty ended in another state."}, "notes": ["A learned potential took the relaxation's first steps, and DFT finished it. No distortion of lower symmetry was looked for, except any that an order of spins or orbitals brings, so the crystal may be unstable against one.", "The hull is built from a list of measured and predicted phases of these elements, in the same method. Most of those were relaxed by a learned potential and then loosely by DFT, which in a few left the potential's cell as it was.", "In our tests the cohesive energies of 22 transition metals missed by 0.4 eV per atom on average, and a compound carries its elements' errors in proportion.", "The states at the Fermi level are averaged over about 0.1 eV.", "The formation energy is relative to fcc Sr (ferromagnetic in r²SCAN, unlike the real metal; the moments lower that metal by about 8 meV per Sr atom), fcc Rh and black P (measured enthalpies usually start from red P or else from white P, which lies higher).", "Our list of phases has no other structure of this formula, so none was compared."], "values": {"formation_energy_eV_per_atom": -0.86, "energy_above_hull_meV_per_atom": 67, "cohesive_energy_eV_per_atom": 4.61, "band_gap_eV": 0.0, "states_at_fermi_level_per_eV_per_atom": 0.36, "unenhanced_sommerfeld_coefficient_mJ_per_K2_per_mol_of_atoms": 0.86, "density_g_per_cm3": 5.39, "volume_Å3_per_atom": 18.35, "magnetic_order": "none", "dimensions_of_bonding": 3, "is_polar": false, "nearest_neighbours_Å": {"P–P": 2.22, "Rh–P": 2.3, "Sr–P": 3.2}, "neighbours": {"Sr": "16 P (8 at 3.20 and 8 at 3.86 Å) and 8 Rh at 3.67 Å", "Rh": "4 P at 2.30 Å and 2 Rh at 2.78 Å [RhP₄ tetrahedron, angles 105 to 112°]", "P": "2 P at 2.22 Å, 2 Rh at 2.30 Å and 4 Sr (2 at 3.20 and 2 at 3.86 Å)"}, "lowest_mixture_of_other_formulas": [{"formula": "RhP2", "space_group": "P2_1/c", "share_of_atoms": 0.514, "formation_energy_eV_per_atom": -0.741, "structure_is_from": "the Materials Project"}, {"formula": "SrRh2P2", "space_group": "P3_221", "share_of_atoms": 0.286, "formation_energy_eV_per_atom": -1.105, "structure_is_by_analogy": true}, {"formula": "Sr3P4", "space_group": "Fdd2", "share_of_atoms": 0.2, "formation_energy_eV_per_atom": -1.147, "structure_is_from": "the Materials Project"}], "energy_above_that_mixture_meV_per_atom": 67}, "structure": {"cell": {"a": 6.792, "c": 5.569}, "sites": [["Sr", "2a", 0, 0, 0], ["Rh", "4d", 0, 0.5, 0.25], ["P", "8j", 0.2691, 0.5, 0]], "relaxed_in": "r²SCAN", "before_relaxation": {"source": "a calculated one from the Alexandria database", "space_group": "I4/mmm", "cell": {"a": 6.828, "c": 5.62}, "sites": [["Sr", "2a", 0, 0, 0], ["Rh", "4d", 0, 0.5, 0.25], ["P", "8j", 0.2698, 0.5, 0]]}}, "notes_on_the_results": {"notes": ["Through its 16 P, Sr shares faces with 10 Sr and 8 Rh, edges with 4 Sr, and corners with 8 Rh. Through its 4 P, Rh shares faces with 4 Sr, edges with 2 Rh, and corners with 4 Sr.", "No lower state came from starting with parallel or opposed spins."]}, "run_times": {"relaxation_and_ground_state": ["The learned potential PET-MAD, first guess at the structure, which DFT may not use (7 atoms): 13 s on 4 vCPUs (AMD EPYC).", "r²SCAN single point, 9 runs: from 6 s (7 atoms, 256 k-points, light settings) to 18 s (14 atoms, 128 k-points, spin-polarised, light settings) on 4 vCPUs (AMD EPYC), summing to 1.7 min.", "r²SCAN single point (14 atoms, 128 k-points, spin-polarised, light settings): 10 s on 16 vCPUs (AMD EPYC).", "r²SCAN relaxation (7 atoms, 7×7×7 k-mesh, 6 steps): 17 s on 4 vCPUs (AMD EPYC).", "r²SCAN single point with band energies (7 atoms, 7×7×7 k-mesh, bands at 163 k-points): 16 s on 4 vCPUs (AMD EPYC).", "Together these used 13 vCPU-minutes."]}}